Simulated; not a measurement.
{"material": "amorphous Y₀.₆Ta₀.₄O₁.₉ on GaN", "family": "amorphous insulators on GaN and silicon carbide", "design": {"channel": "GaN", "host": "Y", "guest": "Ta", "share": 0.4, "nitrogen": 0}, "what": "one periodic stack of amorphous Y₀.₆Ta₀.₄O₁.₉ and GaN(0001), with two interfaces", "formula": "Ga120Ta14Y22H18N120O77", "method": "Quenched from the melt with the learned potential PET-MAD, and partly relaxed in r²SCAN with the channel's inner planes held. The barriers use this stack's line-up, HSE06 edges for the channel, and dielectric-dependent PBE0 edges for the vibrating glass. The channel is two mirrored halves, whose backs are capped with hydrogen and face each other across a gap.", "check_against_measurements": {"summary": "Barriers for holes were compared with 18 photoemission values from three groups, mostly of simple oxides on GaN. A change of insulator within one group's values was 0.63 eV off, against 1.03 eV for predicting no change, but among the metal oxides alone it was hardly better than predicting no change. Barriers for electrons failed the same check (1.6 eV off, no better than no change), and oxynitrides, the interface's own dipole and the other properties are unchecked.", "properties": {"barrier for holes": {"bar": "missed, with an error in a change of 0.63 eV, where 0.5 was allowed and predicting no change gives 1.03", "least_change_taken_as_resolved": "0.65 eV"}}, "failed": {"barrier for electrons": "an error in a change of 1.63 eV, against a bar of 0.50 and 1.60 for predicting no change"}}, "known_limit": "Against 12 measured cases on GaN and SiC, ten of this method's conduction edges were within about 0.8 eV, as often high as low. MgO's was about 3 eV too low, and that of an oxide of Al and Ti 1.5 eV too high. So a change in the barrier for electrons between insulators was no better than predicting none.", "caveats": ["By our own rule, a cell is partly crystallised if its cations' strongest Bragg peak is over half a perfect crystal's. Glassy ones have 0.15 to 0.4 of it, and some lie between.", "The hybrid's gaps of these glasses can miss those of real films by about 2 eV either way. Silica's is 9.9 eV against a measured 8.9 (Afanas'ev and Stesmans, 2000), and MgO's barriers on GaN are 2.3 eV for holes and 0.1 for electrons, against a measured 1.2 and 2.8 (Supardan and colleagues, 2019)."], "quench_ps": 13.8, "partly_crystallised": false, "strongest_bragg_peak_of_the_cations": 0.253, "barriers_ev": {"electrons": 1.764, "holes": 0.923}, "r2scan_gap_at_one_k_point_ev": 2.382, "largest_force_left_ev_angstrom": 0.068, "structure_from_learned_potential": {"lattice_angstrom": [[9.567, 5.524, 0.0], [-9.567, 5.524, 0.0], [0.0, 0.0, 46.819]], "sites_fractional": [["Ga", 0.0002, 0.5034, 0.5979], ["Ga", 0.1669, 0.8351, 0.5975], ["Ga", 0.0008, 0.0009, 0.5982], ["Ga", 0.1677, 0.3355, 0.6011], ["Ga", 0.3317, 0.668, 0.5962], ["Ga", 0.3349, 0.1665, 0.5986], ["Ga", 0.5011, 0.5044, 0.6003], ["Ga", 0.6639, 0.8329, 0.5979], ["Ga", 0.5021, 0.0023, 0.6005], ["Ga", 0.6669, 0.3346, 0.6005], ["Ga", 0.8329, 0.6683, 0.6008], ["Ga", 0.8344, 0.1679, 0.6003], ["N", 0.165, 0.6685, 0.5844], ["N", 0.3358, 0.0007, 0.5853], ["N", 0.169, 0.1697, 0.5861], ["N", 0.3327, 0.4982, 0.5854], ["N", 0.4997, 0.8377, 0.5846], ["N", 0.5007, 0.336, 0.5868], ["N", 0.668, 0.6679, 0.5856], ["N", 0.8338, 0.0013, 0.5861], ["N", 0.6684, 0.1694, 0.5862], ["N", 0.8303, 0.5002, 0.5858], ["N", 0.9981, 0.8331, 0.5851], ["N", 0.0014, 0.3348, 0.5865], ["Ga", 0.1663, 0.6669, 0.5431], ["Ga", 0.3343, 0.0, 0.5437], ["Ga", 0.1673, 0.1677, 0.5441], ["Ga", 0.3332, 0.4987, 0.5439], ["Ga", 0.5003, 0.8348, 0.5434], ["Ga", 0.5006, 0.3342, 0.5444], ["Ga", 0.6671, 0.6665, 0.544], ["Ga", 0.8334, 0.0004, 0.544], ["Ga", 0.6669, 0.1671, 0.5444], ["Ga", 0.8323, 0.5, 0.5441], ["Ga", 0.999, 0.8327, 0.5437], ["Ga", 0.0004, 0.3332, 0.5443], ["N", 0.0, 0.5, 0.5301], ["N", 0.1667, 0.8333, 0.5301], ["N", 0.0, 0.0, 0.5301], ["N", 0.1667, 0.3333, 0.5301], ["N", 0.3333, 0.6667, 0.5301], ["N", 0.3333, 0.1667, 0.5301], ["N", 0.5, 0.5, 0.5301], ["N", 0.6667, 0.8333, 0.5301], ["N", 0.5, 0.0, 0.5301], ["N", 0.6667, 0.3333, 0.5301], ["N", 0.8333, 0.6667, 0.5301], ["N", 0.8333, 0.1667, 0.5301], ["Ga", 0.0, 0.5, 0.4883], ["Ga", 0.1667, 0.8333, 0.4883], ["Ga", 0.0, 0.0, 0.4883], ["Ga", 0.1667, 0.3333, 0.4883], ["Ga", 0.3333, 0.6667, 0.4883], ["Ga", 0.3333, 0.1667, 0.4883], ["Ga", 0.5, 0.5, 0.4883], ["Ga", 0.6667, 0.8333, 0.4883], ["Ga", 0.5, 0.0, 0.4883], ["Ga", 0.6667, 0.3333, 0.4883], ["Ga", 0.8333, 0.6667, 0.4883], ["Ga", 0.8333, 0.1667, 0.4883], ["N", 0.1667, 0.6667, 0.4747], ["N", 0.3333, 1.0, 0.4747], ["N", 0.1667, 0.1667, 0.4747], ["N", 0.3333, 0.5, 0.4747], ["N", 0.5, 0.8333, 0.4747], ["N", 0.5, 0.3333, 0.4747], ["N", 0.6667, 0.6667, 0.4747], ["N", 0.8333, 1.0, 0.4747], ["N", 0.6667, 0.1667, 0.4747], ["N", 0.8333, 0.5, 0.4747], ["N", 0.0, 0.8333, 0.4747], ["N", 1.0, 0.3333, 0.4747], ["Ga", 0.1667, 0.6667, 0.4329], ["Ga", 0.3333, 1.0, 0.4329], ["Ga", 0.1667, 0.1667, 0.4329], ["Ga", 0.3333, 0.5, 0.4329], ["Ga", 0.5, 0.8333, 0.4329], ["Ga", 0.5, 0.3333, 0.4329], ["Ga", 0.6667, 0.6667, 0.4329], ["Ga", 0.8333, 1.0, 0.4329], ["Ga", 0.6667, 0.1667, 0.4329], ["Ga", 0.8333, 0.5, 0.4329], ["Ga", 0.0, 0.8333, 0.4329], ["Ga", 1.0, 0.3333, 0.4329], ["N", 0.0, 0.5, 0.4192], ["N", 0.1667, 0.8333, 0.4192], ["N", 0.0, 0.0, 0.4192], ["N", 0.1667, 0.3333, 0.4192], ["N", 0.3333, 0.6667, 0.4192], ["N", 0.3333, 0.1667, 0.4192], ["N", 0.5, 0.5, 0.4192], ["N", 0.6667, 0.8333, 0.4192], ["N", 0.5, 0.0, 0.4192], ["N", 0.6667, 0.3333, 0.4192], ["N", 0.8333, 0.6667, 0.4192], ["N", 0.8333, 0.1667, 0.4192], ["Ga", 0.0, 0.5, 0.3774], ["Ga", 0.1667, 0.8333, 0.3774], ["Ga", 0.0, 0.0, 0.3774], ["Ga", 0.1667, 0.3333, 0.3774], ["Ga", 0.3333, 0.6667, 0.3774], ["Ga", 0.3333, 0.1667, 0.3774], ["Ga", 0.5, 0.5, 0.3774], ["Ga", 0.6667, 0.8333, 0.3774], ["Ga", 0.5, 0.0, 0.3774], ["Ga", 0.6667, 0.3333, 0.3774], ["Ga", 0.8333, 0.6667, 0.3774], ["Ga", 0.8333, 0.1667, 0.3774], ["N", 0.1667, 0.6667, 0.3637], ["N", 0.3333, 1.0, 0.3637], ["N", 0.1667, 0.1667, 0.3637], ["N", 0.3333, 0.5, 0.3637], ["N", 0.5, 0.8333, 0.3637], ["N", 0.5, 0.3333, 0.3637], ["N", 0.6667, 0.6667, 0.3637], ["N", 0.8333, 1.0, 0.3637], ["N", 0.6667, 0.1667, 0.3637], ["N", 0.8333, 0.5, 0.3637], ["N", 0.0, 0.8333, 0.3637], ["N", 1.0, 0.3333, 0.3637], ["H", 0.3333, 1.0, 0.3419], ["H", 0.1667, 0.1667, 0.3419], ["H", 0.3333, 0.5, 0.3419], ["H", 0.5, 0.8333, 0.3419], ["H", 0.6667, 0.6667, 0.3419], ["H", 0.6667, 0.1667, 0.3419], ["H", 0.8333, 0.5, 0.3419], ["H", 0.0, 0.8333, 0.3419], ["H", 1.0, 0.3333, 0.3419], ["Ga", 0.0012, 0.5, 0.0072], ["Ga", 0.165, 0.8331, 0.9997], ["Ga", 0.0014, 0.0036, 0.9996], ["Ga", 0.1707, 0.3303, 0.0003], ["Ga", 0.3335, 0.6617, 0.9991], ["Ga", 0.3331, 0.1626, 0.9963], ["Ga", 0.5026, 0.4956, 0.9952], ["Ga", 0.6664, 0.8312, 0.0072], ["Ga", 0.4989, 0.9992, 1.0], ["Ga", 0.6684, 0.3313, 0.9981], ["Ga", 0.8378, 0.6687, 0.9978], ["Ga", 0.8359, 0.1684, 0.001], ["N", 0.1693, 0.6668, 0.0141], ["N", 0.3325, 0.9975, 0.0136], ["N", 0.1687, 0.1644, 0.0138], ["N", 0.3383, 0.4981, 0.0127], ["N", 0.4984, 0.8304, 0.0139], ["N", 0.5014, 0.3314, 0.0118], ["N", 0.6674, 0.6631, 0.0124], ["N", 0.833, 1.0, 0.0145], ["N", 0.6676, 0.1655, 0.0136], ["N", 0.8337, 0.5011, 0.0136], ["N", 0.9987, 0.8349, 0.0133], ["N", 0.004, 0.3339, 0.0146], ["Ga", 0.1688, 0.6687, 0.0561], ["Ga", 0.3331, 0.0008, 0.0549], ["Ga", 0.168, 0.1661, 0.0551], ["Ga", 0.3349, 0.4997, 0.0545], ["Ga", 0.4982, 0.8333, 0.0561], ["Ga", 0.4992, 0.3326, 0.0538], ["Ga", 0.6661, 0.6633, 0.0553], ["Ga", 0.8351, 0.0012, 0.0564], ["Ga", 0.6663, 0.1669, 0.0552], ["Ga", 0.8313, 0.4999, 0.0558], ["Ga", 0.9998, 0.8336, 0.0549], ["Ga", 0.0012, 0.3324, 0.0565], ["N", 0.0, 0.5, 0.0691], ["N", 0.1667, 0.8333, 0.0691], ["N", 0.0, 0.0, 0.0691], ["N", 0.1667, 0.3333, 0.0691], ["N", 0.3333, 0.6667, 0.0691], ["N", 0.3333, 0.1667, 0.0691], ["N", 0.5, 0.5, 0.0691], ["N", 0.6667, 0.8333, 0.0691], ["N", 0.5, 0.0, 0.0691], ["N", 0.6667, 0.3333, 0.0691], ["N", 0.8333, 0.6667, 0.0691], ["N", 0.8333, 0.1667, 0.0691], ["Ga", 0.0, 0.5, 0.1109], ["Ga", 0.1667, 0.8333, 0.1109], ["Ga", 0.0, 0.0, 0.1109], ["Ga", 0.1667, 0.3333, 0.1109], ["Ga", 0.3333, 0.6667, 0.1109], ["Ga", 0.3333, 0.1667, 0.1109], ["Ga", 0.5, 0.5, 0.1109], ["Ga", 0.6667, 0.8333, 0.1109], ["Ga", 0.5, 0.0, 0.1109], ["Ga", 0.6667, 0.3333, 0.1109], ["Ga", 0.8333, 0.6667, 0.1109], ["Ga", 0.8333, 0.1667, 0.1109], ["N", 0.1667, 0.6667, 0.1246], ["N", 0.3333, 1.0, 0.1246], ["N", 0.1667, 0.1667, 0.1246], ["N", 0.3333, 0.5, 0.1246], ["N", 0.5, 0.8333, 0.1246], ["N", 0.5, 0.3333, 0.1246], ["N", 0.6667, 0.6667, 0.1246], ["N", 0.8333, 1.0, 0.1246], ["N", 0.6667, 0.1667, 0.1246], ["N", 0.8333, 0.5, 0.1246], ["N", 0.0, 0.8333, 0.1246], ["N", 1.0, 0.3333, 0.1246], ["Ga", 0.1667, 0.6667, 0.1664], ["Ga", 0.3333, 1.0, 0.1664], ["Ga", 0.1667, 0.1667, 0.1664], ["Ga", 0.3333, 0.5, 0.1664], ["Ga", 0.5, 0.8333, 0.1664], ["Ga", 0.5, 0.3333, 0.1664], ["Ga", 0.6667, 0.6667, 0.1664], ["Ga", 0.8333, 1.0, 0.1664], ["Ga", 0.6667, 0.1667, 0.1664], ["Ga", 0.8333, 0.5, 0.1664], ["Ga", 0.0, 0.8333, 0.1664], ["Ga", 1.0, 0.3333, 0.1664], ["N", 0.0, 0.5, 0.1801], ["N", 0.1667, 0.8333, 0.1801], ["N", 0.0, 0.0, 0.1801], ["N", 0.1667, 0.3333, 0.1801], ["N", 0.3333, 0.6667, 0.1801], ["N", 0.3333, 0.1667, 0.1801], ["N", 0.5, 0.5, 0.1801], ["N", 0.6667, 0.8333, 0.1801], ["N", 0.5, 0.0, 0.1801], ["N", 0.6667, 0.3333, 0.1801], ["N", 0.8333, 0.6667, 0.1801], ["N", 0.8333, 0.1667, 0.1801], ["Ga", 0.0, 0.5, 0.2219], ["Ga", 0.1667, 0.8333, 0.2219], ["Ga", 0.0, 0.0, 0.2219], ["Ga", 0.1667, 0.3333, 0.2219], ["Ga", 0.3333, 0.6667, 0.2219], ["Ga", 0.3333, 0.1667, 0.2219], ["Ga", 0.5, 0.5, 0.2219], ["Ga", 0.6667, 0.8333, 0.2219], ["Ga", 0.5, 0.0, 0.2219], ["Ga", 0.6667, 0.3333, 0.2219], ["Ga", 0.8333, 0.6667, 0.2219], ["Ga", 0.8333, 0.1667, 0.2219], ["N", 0.1667, 0.6667, 0.2356], ["N", 0.3333, 1.0, 0.2356], ["N", 0.1667, 0.1667, 0.2356], ["N", 0.3333, 0.5, 0.2356], ["N", 0.5, 0.8333, 0.2356], ["N", 0.5, 0.3333, 0.2356], ["N", 0.6667, 0.6667, 0.2356], ["N", 0.8333, 1.0, 0.2356], ["N", 0.6667, 0.1667, 0.2356], ["N", 0.8333, 0.5, 0.2356], ["N", 0.0, 0.8333, 0.2356], ["N", 1.0, 0.3333, 0.2356], ["H", 0.3333, 1.0, 0.2573], ["H", 0.1667, 0.1667, 0.2573], ["H", 0.3333, 0.5, 0.2573], ["H", 0.5, 0.8333, 0.2573], ["H", 0.6667, 0.6667, 0.2573], ["H", 0.6667, 0.1667, 0.2573], ["H", 0.8333, 0.5, 0.2573], ["H", 0.0, 0.8333, 0.2573], ["H", 1.0, 0.3333, 0.2573], ["O", 0.1031, 0.6878, 0.8591], ["O", 0.2587, 0.6487, 0.7388], ["Y", 0.7289, 0.3198, 0.8684], ["Ta", 0.4717, 0.6712, 0.6594], ["O", 0.0152, 0.0856, 0.784], ["O", 0.5176, 0.9043, 0.738], ["Y", 0.869, 0.346, 0.6662], ["O", 0.4399, 0.766, 0.8457], ["Y", 0.1388, 0.9088, 0.8612], ["Ta", 0.1889, 0.3381, 0.6808], ["Ta", 0.4868, 0.784, 0.8833], ["O", 0.5842, 0.2403, 0.9059], ["Y", 0.6163, 0.7631, 0.7317], ["O", 0.0306, 0.3423, 0.6943], ["O", 0.7104, 0.9092, 0.871], ["O", 0.8425, 0.6698, 0.9589], ["O", 0.1013, 0.358, 0.9133], ["O", 0.9853, 0.0161, 0.9606], ["O", 0.164, 0.3179, 0.9613], ["O", 0.1452, 0.8113, 0.9612], ["O", 0.8153, 0.518, 0.8332], ["Y", 0.007, 0.8604, 0.934], ["O", 0.5642, 0.669, 0.8932], ["O", 0.263, 0.8879, 0.7534], ["Ta", 0.1592, 0.0002, 0.6608], ["Ta", 0.9221, 0.0413, 0.7423], ["Ta", 0.3755, 0.7945, 0.7704], ["O", 0.3237, 0.1429, 0.9583], ["O", 0.2342, 0.3326, 0.7241], ["O", 0.5103, 0.9407, 0.9044], ["O", 0.5134, 0.1866, 0.7488], ["O", 0.9952, 0.5212, 0.6371], ["O", 0.5125, 0.4986, 0.9559], ["Y", 0.4478, 0.1257, 0.7922], ["Y", 0.3555, 0.1507, 0.9141], ["Ta", 0.1813, 0.2292, 0.7996], ["O", 0.1397, 0.1997, 0.839], ["O", 0.0457, 0.8467, 0.6844], ["O", 0.4749, 0.9513, 0.7941], ["Y", 0.689, 0.9899, 0.6674], ["O", 0.7029, 0.586, 0.7258], ["Ta", 0.5046, 0.1699, 0.6646], ["O", 0.5499, 0.4113, 0.8628], ["O", 0.8628, 0.466, 0.9003], ["O", 0.1323, 0.8744, 0.8135], ["O", 0.2867, 0.4641, 0.8566], ["O", 0.8133, 0.8634, 0.7571], ["O", 0.8427, 0.6634, 0.6401], ["Y", 0.3295, 0.4918, 0.9321], ["O", 0.9437, 0.6659, 0.7709], ["O", 0.8318, 0.1676, 0.6398], ["O", 0.1888, 0.3904, 0.7862], ["Y", 0.1174, 0.4239, 0.7424], ["O", 0.6595, 0.1671, 0.6882], ["O", 0.3406, 0.0314, 0.6885], ["O", 0.0481, 0.0805, 0.9077], ["O", 0.1642, 0.3303, 0.6409], ["O", 0.9064, 0.2033, 0.7496], ["Y", 0.6715, 0.1439, 0.9347], ["O", 0.2023, 0.9165, 0.9073], ["Y", 0.3834, 0.5879, 0.8168], ["O", 0.8271, 0.715, 0.9009], ["O", 0.8602, 0.1806, 0.9625], ["O", 0.6358, 0.8245, 0.6367], ["Y", 0.6658, 0.5326, 0.6743], ["Y", 0.9318, 0.1108, 0.8697], ["Ta", 0.3438, 0.3279, 0.8612], ["O", 0.9163, 0.3034, 0.8592], ["O", 0.3361, 0.6628, 0.6346], ["O", 0.3998, 0.3731, 0.8169], ["Y", 0.085, 0.902, 0.7699], ["Y", 0.311, 0.8231, 0.708], ["O", 0.8614, 0.5285, 0.6849], ["O", 0.6388, 0.4744, 0.7823], ["O", 0.5235, 0.033, 0.6401], ["O", 0.0828, 0.0344, 0.7321], ["Ta", 0.7767, 0.527, 0.7538], ["O", 0.5016, 0.3105, 0.6888], ["O", 0.2741, 0.1528, 0.7769], ["O", 0.4822, 0.6989, 0.7744], ["O", 0.3471, 0.3401, 0.9017], ["O", 0.8437, 0.1369, 0.9103], ["O", 0.3273, 0.6571, 0.9603], ["O", 0.7838, 0.9925, 0.7118], ["O", 0.1551, 0.8419, 0.6371], ["Y", 0.711, 0.4974, 0.9299], ["O", 0.6988, 0.3371, 0.9599], ["O", 0.3429, 0.1388, 0.6385], ["O", 0.1953, 0.1651, 0.6826], ["O", 0.4791, 0.8221, 0.6823], ["O", 0.931, 0.8966, 0.8568], ["Ta", 0.0099, 0.6736, 0.6632], ["O", 0.6537, 0.3277, 0.6415], ["Y", 0.0654, 0.4958, 0.8841], ["Y", 0.3293, 0.1897, 0.725], ["Ta", 0.6302, 0.4601, 0.8238], ["O", 0.1464, 0.6633, 0.6835], ["O", 0.2408, 0.6636, 0.7985], ["Ta", 0.7483, 0.7587, 0.8693], ["O", 0.8124, 0.3884, 0.7425], ["O", 0.5972, 0.2701, 0.8235], ["O", 0.6546, 0.6494, 0.8352], ["O", 0.6226, 0.697, 0.6872], ["O", 0.3097, 0.6634, 0.9027], ["O", 0.3389, 0.5182, 0.6834], ["O", 0.3078, 0.1357, 0.8642], ["Ta", 0.0043, 0.1851, 0.9353], ["Y", 0.6788, 0.1481, 0.7354], ["O", 0.5152, 0.5328, 0.6396], ["Y", 0.3203, 0.8277, 0.9358], ["Y", 0.0484, 0.6502, 0.816], ["O", 0.5007, 0.9878, 0.9612], ["O", 0.0301, 0.0087, 0.6374]]}, "structure_after_r2scan": {"lattice_angstrom": [[9.567, 5.524, 0.0], [-9.567, 5.524, 0.0], [0.0, 0.0, 46.819]], "sites_fractional": [["Ga", 0.0, 0.5036, 0.5981], ["Ga", 0.167, 0.8356, 0.5976], ["Ga", 0.0008, 0.0012, 0.5982], ["Ga", 0.168, 0.336, 0.6012], ["Ga", 0.3322, 0.6687, 0.5967], ["Ga", 0.3347, 0.167, 0.5985], ["Ga", 0.5013, 0.5051, 0.6003], ["Ga", 0.6638, 0.8335, 0.598], ["Ga", 0.5021, 0.0028, 0.6006], ["Ga", 0.6667, 0.3352, 0.6004], ["Ga", 0.8332, 0.6686, 0.6009], ["Ga", 0.8345, 0.1688, 0.6005], ["N", 0.1653, 0.6689, 0.5846], ["N", 0.3359, 0.0013, 0.5854], ["N", 0.1691, 0.1703, 0.586], ["N", 0.3331, 0.4993, 0.5856], ["N", 0.4997, 0.8382, 0.5847], ["N", 0.5006, 0.3366, 0.5868], ["N", 0.6683, 0.6687, 0.5856], ["N", 0.8338, 0.002, 0.5862], ["N", 0.6683, 0.17, 0.5862], ["N", 0.8305, 0.5006, 0.5858], ["N", 0.9985, 0.8336, 0.5851], ["N", 0.0018, 0.3355, 0.5865], ["Ga", 0.1663, 0.6669, 0.5433], ["Ga", 0.3344, 0.0001, 0.5438], ["Ga", 0.1673, 0.1678, 0.5441], ["Ga", 0.3332, 0.499, 0.5441], ["Ga", 0.5001, 0.8348, 0.5435], ["Ga", 0.5006, 0.3343, 0.5444], ["Ga", 0.6673, 0.6667, 0.5441], ["Ga", 0.8333, 0.0005, 0.5441], ["Ga", 0.6669, 0.1672, 0.5445], ["Ga", 0.8323, 0.5001, 0.5442], ["Ga", 0.999, 0.8327, 0.5438], ["Ga", 0.0005, 0.3333, 0.5444], ["N", 0.0, 0.5, 0.5301], ["N", 0.1667, 0.8333, 0.5301], ["N", 0.0, 0.0, 0.5301], ["N", 0.1667, 0.3333, 0.5301], ["N", 0.3333, 0.6667, 0.5301], ["N", 0.3333, 0.1667, 0.5301], ["N", 0.5, 0.5, 0.5301], ["N", 0.6667, 0.8333, 0.5301], ["N", 0.5, 0.0, 0.5301], ["N", 0.6667, 0.3333, 0.5301], ["N", 0.8333, 0.6667, 0.5301], ["N", 0.8333, 0.1667, 0.5301], ["Ga", 0.0, 0.5, 0.4883], ["Ga", 0.1667, 0.8333, 0.4883], ["Ga", 0.0, 0.0, 0.4883], ["Ga", 0.1667, 0.3333, 0.4883], ["Ga", 0.3333, 0.6667, 0.4883], ["Ga", 0.3333, 0.1667, 0.4883], ["Ga", 0.5, 0.5, 0.4883], ["Ga", 0.6667, 0.8333, 0.4883], ["Ga", 0.5, 0.0, 0.4883], ["Ga", 0.6667, 0.3333, 0.4883], ["Ga", 0.8333, 0.6667, 0.4883], ["Ga", 0.8333, 0.1667, 0.4883], ["N", 0.1667, 0.6667, 0.4747], ["N", 0.3333, 1.0, 0.4747], ["N", 0.1667, 0.1667, 0.4747], ["N", 0.3333, 0.5, 0.4747], ["N", 0.5, 0.8333, 0.4747], ["N", 0.5, 0.3333, 0.4747], ["N", 0.6667, 0.6667, 0.4747], ["N", 0.8333, 1.0, 0.4747], ["N", 0.6667, 0.1667, 0.4747], ["N", 0.8333, 0.5, 0.4747], ["N", 0.0, 0.8333, 0.4747], ["N", 1.0, 0.3333, 0.4747], ["Ga", 0.1667, 0.6667, 0.4329], ["Ga", 0.3333, 1.0, 0.4329], ["Ga", 0.1667, 0.1667, 0.4329], ["Ga", 0.3333, 0.5, 0.4329], ["Ga", 0.5, 0.8333, 0.4329], ["Ga", 0.5, 0.3333, 0.4329], ["Ga", 0.6667, 0.6667, 0.4329], ["Ga", 0.8333, 1.0, 0.4329], ["Ga", 0.6667, 0.1667, 0.4329], ["Ga", 0.8333, 0.5, 0.4329], ["Ga", 0.0, 0.8333, 0.4329], ["Ga", 1.0, 0.3333, 0.4329], ["N", 0.0, 0.5, 0.4192], ["N", 0.1667, 0.8333, 0.4192], ["N", 0.0, 0.0, 0.4192], ["N", 0.1667, 0.3333, 0.4192], ["N", 0.3333, 0.6667, 0.4192], ["N", 0.3333, 0.1667, 0.4192], ["N", 0.5, 0.5, 0.4192], ["N", 0.6667, 0.8333, 0.4192], ["N", 0.5, 0.0, 0.4192], ["N", 0.6667, 0.3333, 0.4192], ["N", 0.8333, 0.6667, 0.4192], ["N", 0.8333, 0.1667, 0.4192], ["Ga", 0.0, 0.5, 0.3774], ["Ga", 0.1667, 0.8333, 0.3774], ["Ga", 0.0, 0.0, 0.3774], ["Ga", 0.1667, 0.3333, 0.3774], ["Ga", 0.3333, 0.6667, 0.3774], ["Ga", 0.3333, 0.1667, 0.3774], ["Ga", 0.5, 0.5, 0.3774], ["Ga", 0.6667, 0.8333, 0.3774], ["Ga", 0.5, 0.0, 0.3774], ["Ga", 0.6667, 0.3333, 0.3774], ["Ga", 0.8333, 0.6667, 0.3774], ["Ga", 0.8333, 0.1667, 0.3774], ["N", 0.1667, 0.6667, 0.3637], ["N", 0.3333, 1.0, 0.3637], ["N", 0.1667, 0.1667, 0.3637], ["N", 0.3333, 0.5, 0.3637], ["N", 0.5, 0.8333, 0.3637], ["N", 0.5, 0.3333, 0.3637], ["N", 0.6667, 0.6667, 0.3637], ["N", 0.8333, 1.0, 0.3637], ["N", 0.6667, 0.1667, 0.3637], ["N", 0.8333, 0.5, 0.3637], ["N", 0.0, 0.8333, 0.3637], ["N", 1.0, 0.3333, 0.3637], ["H", 0.3333, 1.0, 0.3419], ["H", 0.1667, 0.1667, 0.3419], ["H", 0.3333, 0.5, 0.3419], ["H", 0.5, 0.8333, 0.3419], ["H", 0.6667, 0.6667, 0.3419], ["H", 0.6667, 0.1667, 0.3419], ["H", 0.8333, 0.5, 0.3419], ["H", 0.0, 0.8333, 0.3419], ["H", 1.0, 0.3333, 0.3419], ["Ga", 0.0002, 0.4996, 0.0068], ["Ga", 0.1628, 0.832, 0.9997], ["Ga", 0.0001, 0.0026, 0.9996], ["Ga", 0.1688, 0.329, 1.0], ["Ga", 0.3319, 0.6606, 0.999], ["Ga", 0.3318, 0.1613, 0.9963], ["Ga", 0.4999, 0.4944, 0.9952], ["Ga", 0.6657, 0.8307, 0.0069], ["Ga", 0.4969, 0.9975, 0.9998], ["Ga", 0.6667, 0.3301, 0.9983], ["Ga", 0.8355, 0.6668, 0.9978], ["Ga", 0.8339, 0.1673, 0.0011], ["N", 0.1681, 0.6663, 0.0142], ["N", 0.3311, 0.9964, 0.0136], ["N", 0.1677, 0.1638, 0.0137], ["N", 0.3362, 0.4967, 0.0127], ["N", 0.4974, 0.8293, 0.0139], ["N", 0.4998, 0.3305, 0.0119], ["N", 0.6657, 0.6622, 0.0125], ["N", 0.8322, 0.9995, 0.0145], ["N", 0.6658, 0.1642, 0.0137], ["N", 0.8326, 0.4998, 0.0136], ["N", 0.9968, 0.8338, 0.0134], ["N", 0.0026, 0.3333, 0.0144], ["Ga", 0.1685, 0.6686, 0.0559], ["Ga", 0.3329, 0.0006, 0.0548], ["Ga", 0.1679, 0.1661, 0.0549], ["Ga", 0.3346, 0.4994, 0.0544], ["Ga", 0.4981, 0.8332, 0.0559], ["Ga", 0.4989, 0.3324, 0.0537], ["Ga", 0.6659, 0.6632, 0.0551], ["Ga", 0.8349, 0.0011, 0.0563], ["Ga", 0.6659, 0.1666, 0.0551], ["Ga", 0.8312, 0.4998, 0.0557], ["Ga", 0.9996, 0.8336, 0.0548], ["Ga", 0.0011, 0.3324, 0.0562], ["N", 0.0, 0.5, 0.0691], ["N", 0.1667, 0.8333, 0.0691], ["N", 0.0, 0.0, 0.0691], ["N", 0.1667, 0.3333, 0.0691], ["N", 0.3333, 0.6667, 0.0691], ["N", 0.3333, 0.1667, 0.0691], ["N", 0.5, 0.5, 0.0691], ["N", 0.6667, 0.8333, 0.0691], ["N", 0.5, 0.0, 0.0691], ["N", 0.6667, 0.3333, 0.0691], ["N", 0.8333, 0.6667, 0.0691], ["N", 0.8333, 0.1667, 0.0691], ["Ga", 0.0, 0.5, 0.1109], ["Ga", 0.1667, 0.8333, 0.1109], ["Ga", 0.0, 0.0, 0.1109], ["Ga", 0.1667, 0.3333, 0.1109], ["Ga", 0.3333, 0.6667, 0.1109], ["Ga", 0.3333, 0.1667, 0.1109], ["Ga", 0.5, 0.5, 0.1109], ["Ga", 0.6667, 0.8333, 0.1109], ["Ga", 0.5, 0.0, 0.1109], ["Ga", 0.6667, 0.3333, 0.1109], ["Ga", 0.8333, 0.6667, 0.1109], ["Ga", 0.8333, 0.1667, 0.1109], ["N", 0.1667, 0.6667, 0.1246], ["N", 0.3333, 1.0, 0.1246], ["N", 0.1667, 0.1667, 0.1246], ["N", 0.3333, 0.5, 0.1246], ["N", 0.5, 0.8333, 0.1246], ["N", 0.5, 0.3333, 0.1246], ["N", 0.6667, 0.6667, 0.1246], ["N", 0.8333, 1.0, 0.1246], ["N", 0.6667, 0.1667, 0.1246], ["N", 0.8333, 0.5, 0.1246], ["N", 0.0, 0.8333, 0.1246], ["N", 1.0, 0.3333, 0.1246], ["Ga", 0.1667, 0.6667, 0.1664], ["Ga", 0.3333, 1.0, 0.1664], ["Ga", 0.1667, 0.1667, 0.1664], ["Ga", 0.3333, 0.5, 0.1664], ["Ga", 0.5, 0.8333, 0.1664], ["Ga", 0.5, 0.3333, 0.1664], ["Ga", 0.6667, 0.6667, 0.1664], ["Ga", 0.8333, 1.0, 0.1664], ["Ga", 0.6667, 0.1667, 0.1664], ["Ga", 0.8333, 0.5, 0.1664], ["Ga", 0.0, 0.8333, 0.1664], ["Ga", 1.0, 0.3333, 0.1664], ["N", 0.0, 0.5, 0.1801], ["N", 0.1667, 0.8333, 0.1801], ["N", 0.0, 0.0, 0.1801], ["N", 0.1667, 0.3333, 0.1801], ["N", 0.3333, 0.6667, 0.1801], ["N", 0.3333, 0.1667, 0.1801], ["N", 0.5, 0.5, 0.1801], ["N", 0.6667, 0.8333, 0.1801], ["N", 0.5, 0.0, 0.1801], ["N", 0.6667, 0.3333, 0.1801], ["N", 0.8333, 0.6667, 0.1801], ["N", 0.8333, 0.1667, 0.1801], ["Ga", 0.0, 0.5, 0.2219], ["Ga", 0.1667, 0.8333, 0.2219], ["Ga", 0.0, 0.0, 0.2219], ["Ga", 0.1667, 0.3333, 0.2219], ["Ga", 0.3333, 0.6667, 0.2219], ["Ga", 0.3333, 0.1667, 0.2219], ["Ga", 0.5, 0.5, 0.2219], ["Ga", 0.6667, 0.8333, 0.2219], ["Ga", 0.5, 0.0, 0.2219], ["Ga", 0.6667, 0.3333, 0.2219], ["Ga", 0.8333, 0.6667, 0.2219], ["Ga", 0.8333, 0.1667, 0.2219], ["N", 0.1667, 0.6667, 0.2356], ["N", 0.3333, 1.0, 0.2356], ["N", 0.1667, 0.1667, 0.2356], ["N", 0.3333, 0.5, 0.2356], ["N", 0.5, 0.8333, 0.2356], ["N", 0.5, 0.3333, 0.2356], ["N", 0.6667, 0.6667, 0.2356], ["N", 0.8333, 1.0, 0.2356], ["N", 0.6667, 0.1667, 0.2356], ["N", 0.8333, 0.5, 0.2356], ["N", 0.0, 0.8333, 0.2356], ["N", 1.0, 0.3333, 0.2356], ["H", 0.3333, 1.0, 0.2573], ["H", 0.1667, 0.1667, 0.2573], ["H", 0.3333, 0.5, 0.2573], ["H", 0.5, 0.8333, 0.2573], ["H", 0.6667, 0.6667, 0.2573], ["H", 0.6667, 0.1667, 0.2573], ["H", 0.8333, 0.5, 0.2573], ["H", 0.0, 0.8333, 0.2573], ["H", 1.0, 0.3333, 0.2573], ["O", 0.09, 0.6811, 0.8589], ["O", 0.2591, 0.6483, 0.7383], ["Y", 0.7175, 0.3141, 0.8682], ["Ta", 0.4733, 0.6716, 0.6597], ["O", 0.0069, 0.0829, 0.7839], ["O", 0.5103, 0.907, 0.7391], ["Y", 0.8678, 0.3468, 0.6666], ["O", 0.4251, 0.7574, 0.8456], ["Y", 0.125, 0.9016, 0.8613], ["Ta", 0.1887, 0.3389, 0.6809], ["Ta", 0.4741, 0.7799, 0.883], ["O", 0.5754, 0.2381, 0.9063], ["Y", 0.6061, 0.7671, 0.7309], ["O", 0.031, 0.3448, 0.6943], ["O", 0.6961, 0.9019, 0.8717], ["O", 0.8358, 0.664, 0.959], ["O", 0.0924, 0.3543, 0.9134], ["O", 0.9803, 0.0118, 0.9607], ["O", 0.159, 0.3145, 0.9611], ["O", 0.1379, 0.8073, 0.9615], ["O", 0.8058, 0.515, 0.8337], ["Y", 0.9972, 0.8538, 0.9341], ["O", 0.5487, 0.6631, 0.8939], ["O", 0.2508, 0.881, 0.7528], ["Ta", 0.1584, 0.0005, 0.6606], ["Ta", 0.9162, 0.042, 0.7425], ["Ta", 0.3658, 0.794, 0.7711], ["O", 0.3218, 0.1383, 0.9584], ["O", 0.2314, 0.3308, 0.7243], ["O", 0.4972, 0.9373, 0.9039], ["O", 0.5062, 0.1829, 0.7482], ["O", 0.9935, 0.5206, 0.6372], ["O", 0.5061, 0.4962, 0.956], ["Y", 0.4457, 0.1317, 0.7922], ["Y", 0.3464, 0.1441, 0.9139], ["Ta", 0.1732, 0.2243, 0.7999], ["O", 0.1275, 0.1933, 0.8392], ["O", 0.0435, 0.8467, 0.6842], ["O", 0.4558, 0.9483, 0.7955], ["Y", 0.687, 0.9918, 0.6673], ["O", 0.6924, 0.5805, 0.7258], ["Ta", 0.503, 0.1716, 0.6645], ["O", 0.5376, 0.4065, 0.8631], ["O", 0.8528, 0.4593, 0.9004], ["O", 0.1144, 0.8667, 0.8139], ["O", 0.2727, 0.4565, 0.8568], ["O", 0.8005, 0.8646, 0.7569], ["O", 0.8427, 0.664, 0.6401], ["Y", 0.3236, 0.4895, 0.9314], ["O", 0.9309, 0.6621, 0.7711], ["O", 0.831, 0.1697, 0.6398], ["O", 0.1826, 0.3864, 0.7865], ["Y", 0.1171, 0.4247, 0.7425], ["O", 0.657, 0.1692, 0.6879], ["O", 0.3379, 0.0309, 0.688], ["O", 0.039, 0.0752, 0.9077], ["O", 0.1656, 0.3333, 0.641], ["O", 0.904, 0.206, 0.7499], ["Y", 0.6647, 0.1415, 0.9346], ["O", 0.1908, 0.9102, 0.9075], ["Y", 0.368, 0.5806, 0.8163], ["O", 0.8117, 0.7069, 0.9018], ["O", 0.8541, 0.1763, 0.9626], ["O", 0.6348, 0.8265, 0.6367], ["Y", 0.6648, 0.5331, 0.6747], ["Y", 0.9187, 0.1036, 0.8697], ["Ta", 0.3317, 0.3214, 0.8615], ["O", 0.9033, 0.2958, 0.8596], ["O", 0.3381, 0.6666, 0.6351], ["O", 0.3882, 0.3656, 0.8174], ["Y", 0.0754, 0.8974, 0.7699], ["Y", 0.3086, 0.8232, 0.7083], ["O", 0.8609, 0.5298, 0.6851], ["O", 0.6267, 0.4637, 0.7828], ["O", 0.5218, 0.0324, 0.6402], ["O", 0.0747, 0.0311, 0.7322], ["Ta", 0.7647, 0.5217, 0.754], ["O", 0.4977, 0.3098, 0.6887], ["O", 0.2647, 0.1462, 0.7772], ["O", 0.4747, 0.7018, 0.7755], ["O", 0.338, 0.3337, 0.902], ["O", 0.8348, 0.1306, 0.9106], ["O", 0.3209, 0.6534, 0.9605], ["O", 0.7766, 0.9981, 0.7121], ["O", 0.1553, 0.8425, 0.6372], ["Y", 0.7014, 0.4907, 0.9299], ["O", 0.6937, 0.3334, 0.9601], ["O", 0.3414, 0.14, 0.6383], ["O", 0.1912, 0.164, 0.6826], ["O", 0.4812, 0.8202, 0.6841], ["O", 0.9164, 0.8893, 0.8579], ["Ta", 0.0095, 0.6743, 0.6633], ["O", 0.6518, 0.3283, 0.6413], ["Y", 0.054, 0.4892, 0.8836], ["Y", 0.3222, 0.1849, 0.7249], ["Ta", 0.621, 0.4575, 0.8244], ["O", 0.1462, 0.6634, 0.6833], ["O", 0.2267, 0.657, 0.7978], ["Ta", 0.7338, 0.7511, 0.8702], ["O", 0.802, 0.3846, 0.7427], ["O", 0.5899, 0.267, 0.8247], ["O", 0.6425, 0.6438, 0.8358], ["O", 0.6277, 0.7018, 0.6867], ["O", 0.2981, 0.659, 0.9029], ["O", 0.3428, 0.5172, 0.6838], ["O", 0.295, 0.1292, 0.8646], ["Ta", 0.9976, 0.1812, 0.9352], ["Y", 0.6755, 0.148, 0.7351], ["O", 0.5157, 0.5342, 0.6396], ["Y", 0.3119, 0.8233, 0.9358], ["Y", 0.0352, 0.6451, 0.8158], ["O", 0.4963, 0.9829, 0.9611], ["O", 0.0292, 0.0087, 0.6372]]}, "definitions": "The barrier for holes is the channel's valence edge less the insulator's, and that for electrons is the insulator's conduction edge less the channel's. By our own rule, the glass's valence edge passes over one filled level for every 20 anions, which in oxides usually puts it 0.2 to 0.7 eV under the highest, and with nitrogen can put it further. Its conduction edge passes over up to as many empty levels that are spread over fewer than ten atoms.", "run_times": ["r²SCAN and HSE06 on the channel's crystal (4 atoms): 11 s on 16 vCPUs (Intel Xeon).", "melt, quench and vibrations of the glass with PET-MAD, 6 runs (99 atoms): 1,949 to 2,070 s each on 4 vCPUs (AMD EPYC).", "r²SCAN relaxation of the glass in the DFT code, 6 runs (99 atoms): 254 to 506 s each on 16 vCPUs (AMD EPYC).", "levels of the glass in the DFT code, once with HSE06 and twice with dielectric-dependent PBE0, 6 runs (99 atoms): 186 to 446 s each on 16 vCPUs (AMD EPYC, Intel Xeon).", "melt and quench of the insulator on the channel with PET-MAD, 10 runs (281 atoms): 1,383 to 4,446 s each on 16 vCPUs (AMD EPYC).", "r²SCAN relaxation of the stack in the DFT code, 10 runs (371 atoms): 373 to 1,500 s each on 16 vCPUs (AMD EPYC, Intel Xeon)."]}